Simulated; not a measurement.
{"formula": "Sc6MnIr5", "space_group": "Cmmm", "property": "plasma frequency and Fermi velocity", "method": {"name": "r²SCAN", "program": "The DFT code and BoltzTraP2 26.3.1", "known_error": "In our tests on 28 metals, its plasma frequencies missed the measured ones by 13% in the median and were mostly too high, most of all in the magnets Fe and FeSn, at 1.7 and 2.6 times the measured."}, "notes": ["BoltzTraP2 interpolated the bands from 1197 irreducible k-points. The sums over the Fermi surface are at 300 K, without spin–orbit coupling. The plasma frequency is Drude's, unscreened. All electrons are taken to have one mean free path λ, which isn't calculated. Correlations that make electrons heavier are left out.", "These are the figures of the magnetic order that is given, and can change much with that order.", "The remaining notes are on the crystal's structure and ground state.", "r²SCAN can give a metal moments that are too large, or that the real one lacks, and can choose the wrong order."], "values": {"plasma_frequency_eV": 3.54, "rms_fermi_velocity_1e5_m_per_s": 5.3, "resistivity_times_mean_free_path_1e-16_ohm_m2": 22.7, "lowest_plasma_frequency_eV": 3.13, "highest_plasma_frequency_eV": 4.14, "resistivity_times_mean_free_path_along_best_axis_1e-16_ohm_m2": 17.3, "resistivity_times_mean_free_path_along_worst_axis_1e-16_ohm_m2": 28.1, "spin_polarisation_of_current_percent": 59}, "structure": {"cell": {"a": 4.557, "b": 13.693, "c": 6.523}, "sites": [["Sc", "4k", 0, 0, 0.2576], ["Sc", "8n", 0, 0.3299, 0.2517], ["Mn", "2b", 0.5, 0, 0], ["Ir", "2c", 0.5, 0, 0.5], ["Ir", "4i", 0, 0.1616, 0], ["Ir", "4j", 0, 0.1672, 0.5]], "relaxed_in": "r²SCAN", "starting_structure": "a calculated one from the Alexandria database"}, "ground_state": {"method": "r²SCAN", "program": "dft", "energy_above_hull_meV_per_atom": 15, "magnetic_order": "ferromagnetic"}, "notes_on_the_results": {"notes": ["The plasma frequency is 4.14 eV along c, 3.26 along a and 3.13 along b, with a root mean square of 3.54.", "The resistivity times λ is 17.3 × 10⁻¹⁶ Ω m² along c, 25.8 along a and 28.1 along b, with a harmonic mean of 22.7.", "The mean plasma frequency is 3.16 eV for the majority spin and 1.59 eV for the minority spin, which add in squares. In these sums the two spins have 0.23 and 0.06 states per eV and atom, with root-mean-square velocities of 5.32 and 5.23 × 10⁵ m/s. With one relaxation time, the current's spin polarisation is 59%, in favour of the majority spin."]}, "run_times": {"this_property": ["r²SCAN single point with band energies, 9 runs (12 atoms, 432 k-points, spin-polarised): from 25 s (bands at 72 k-points) to 78 s (bands at 430 k-points) on 16 vCPUs, summing to 7.0 min.", "BoltzTraP2, band interpolation and Boltzmann transport, 4 runs (12 atoms): from 6 s (17 bands, 72 irreducible k-points) to 19 s (19 bands, 1,197 irreducible k-points) on 4 vCPUs (Intel Xeon), summing to 47 s.", "Together these used 1.9 vCPU-hours."]}}